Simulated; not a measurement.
{"formula": "GaV4S8", "space_group": "F-43m", "property": "the paramagnet's gap, local moments and mass enhancement, from its d electrons' repulsion", "method": {"name": "DFT+DMFT, starting from the crystal as relaxed in r²SCAN", "program": "w2dynamics 1.1.5; Quantum ESPRESSO 7.5; TRIQS 4.0.2", "settings": {"double_counting": "fixed", "kelvin": 600, "anion_u": true}, "run_in": "r²SCAN+DMFT at 600 K with a fixed double counting", "by_quantity": ["band gap, Sommerfeld coefficient: r²SCAN+DMFT at 600 K with a fixed double counting, paramagnetic"], "in_general": "Dynamical mean-field theory solves open d shells' density–density repulsion by quantum Monte Carlo, without magnetic order, spin–orbit coupling or correlations between atoms. It starts from DFT, with a fixed U lowering anions' p levels. U is from linear response (±0.5 eV), and J 70% of the atom's. Gaps are mostly within 1 eV of measurement (Fe₂O₃'s is nearly doubled), γ within about threefold. Some Mott insulators stay metallic. Its bands are r²SCAN's, or PBEsol's if that loop fails, lets a d count run away or loses a high spin. In our tests, whose pseudopotentials kept their model core charges, its gaps on r²SCAN's and PBEsol's bands differed by up to about 0.8 eV, either way. On r²SCAN's bands with those pseudopotentials, over a third of the high-spin oxides of Mn, Fe and Co didn't settle, and so got no values. On PBEsol's, the fluoride MnF₂'s gap is 2 to 4 eV too narrow. Quantum ESPRESSO gives the bands and U. TRIQS gives the orbitals and lattice sums, and w2dynamics the Monte Carlo, which TRIQS repeats. Our own scripts run the loop, fit the self-energy, and derive gaps, masses and γ.", "caveats": ["Peaks that lie over 1 eV away are rough, and may merge.", "A broad band may give none, though it holds many states. A lasting moment is the square root of the spin's correlation over an imaginary time of ħ/2kT.", "The ground state's runs didn't search the filling of the open d or f shell, so a state of lower energy, perhaps with a gap, may have been missed.", "Hund's coupling, the double counting and the use of a U on anions were chosen here to suit measured gaps, masses and heat capacities, perhaps including this crystal's."]}, "values": {"paramagnet's_state_by_DMFT_(insulator_semimetal_bad_metal_damped_metal_or_Fermi_liquid)": "damped metal", "paramagnet's_gap_by_DMFT_in_eV": 0, "magnetic_ions'_share_of_the_states_at_the_poorer_edge_of_the_gap_by_DMFT_taken_as_0_if_there_is_no_gap_or_a_wide_band_sets_it_in_%": 0, "mass_enhancement_by_DMFT": 2.1, "electronic_heat_capacity_coefficient_γ_by_DMFT_per_formula_unit_in_mJ/(mol_K²)": 50.8, "paramagnet's_largest_lasting_local_moment_along_one_axis_by_DMFT_in_μB": 0.8, "largest_instantaneous_local_moment_along_one_axis_by_DMFT_in_μB": 1.93}, "structure": {"cell": {"a": 9.703}, "sites": [["Ga", "4a", 0, 0, 0], ["V", "16e", 0.3938, 0.3938, 0.3938], ["S", "16e", 0.1357, 0.1357, 0.1357], ["S", "16e", 0.6284, 0.6284, 0.6284]], "relaxed_in": "r²SCAN", "starting_structure": "a measured one from the Crystallography Open Database"}, "notes_on_the_results": {"notes": ["DFT+DMFT of the paramagnet at 600 K, by w2dynamics and TRIQS on Quantum ESPRESSO's r²SCAN bands without spin (with a GGA's pseudopotentials, remade without their model core charges). The p levels are lowered by a fixed U, from linear response in other compounds: 3 eV on S. The d shells have U from linear response in PBEsol and J at 70% of the free atom's: 5.1 and 0.64 eV for V. The double counting is fixed at the bands' own d counts, which holds the shells near those, in place of the density's feedback.", "The paramagnet has no gap. Within a few kT of the Fermi level it has 0.66 states per eV per atom, against 0.77 in the bands. Its quasiparticles are 2.1 times as heavy as band electrons. Without that mass, but shifted by the self-energy and interpolated onto a finer mesh, their bands would have 0.79 states per eV per atom over about 0.1 eV at the Fermi level, or 10.3 per formula unit. With the mass, that gives a γ of 50.8 mJ/(mol K²) per formula unit, or 3.9 per atom, to which phonons would add. Those shifted bands' states are 93% V d, and the mass is the mean over them of each orbital's own, which is 1 − Im Σ/ω at the first Matsubara frequency, with 1 for the rest. With neither the mass nor the shift, the same sum gives 10.6 states per eV per formula unit, and a γ of 25.0. The quasiparticles are short-lived at 600 K, which makes it a damped metal, and the mass and γ rough. Their scattering rate, as a half-width, is 1.0 kT. Extrapolated to zero frequency, −Im Σ keeps 62% of its value at the first Matsubara frequency. They count as short-lived beyond 50%, if that rate is also over 0.5 kT.", "V's d shell holds 3.55 electrons with its share of the bonds (3.58 in the bands), and that number fluctuates by ±0.92. Electrons in each orbital, lowest level first, with its mass enhancement: t₂g 0.77 (2.1) × 2; t₂g 0.83 (2.3); eg 0.59 (1.2) × 2.", "V's moment is 1.93 μB at any instant, as a root mean square along one axis, and 0.81 μB of that lasts rather than being screened. Independent electrons with these occupations would have 1.50 μB at any instant. Its d states peak at about −3.0, +0.0 and +1.7 eV from the Fermi level. Peaks that lie over 1 eV away are rough, and may merge. A broad band may give none, though it holds many states. A lasting moment is the square root of the spin's correlation over an imaginary time of ħ/2kT. In a Fermi liquid it shrinks on cooling, and under about 0.15 μB it can't be told from zero."]}, "run_times": {"this_calculation": ["Quantum ESPRESSO, DFPT@PBEsol linear-response Hubbard U with its ground state (13 atoms, 1 perturbed atom, coarse k- and q-meshes): 4.1 min on 16 vCPUs (AMD EPYC)."]}}